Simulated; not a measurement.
{"formula": "Sr2Si5N8", "space_group": "Pmn2_1", "property": "relaxed structure and ground state", "method": {"name": "BLYP", "program": "dft", "in_general": "The crystal is relaxed with density functional theory in a plane-wave PAW code, using BLYP, a GGA functional, with spin. DFT starts from a learned potential's guess (PET-MAD or PET-OMat) where that lies near the starting structure, and from the starting structure too where the guess goes far. A few collinear magnetic orders are tried wherever a moment survives, and the relaxation keeps the starting symmetry unless such an order lowers it. All this is at 0 K, for perfectly ordered crystals, without zero-point energy, spin–orbit coupling, a Hubbard U or long-range dispersion forces."}, "values": {"volume_Å3_per_atom": 12.66, "density_g_per_cm3": 3.74, "formation_energy_eV_per_atom": -1.105, "band_gap_eV": 3.22, "least_direct_gap_eV": 3.26, "magnetic_order": "none"}, "structure": {"cell": {"a": 5.796, "b": 6.916, "c": 9.477}, "sites": [["Sr", "2a", 0, 0.1123, 0], ["Sr", "2a", 0, 0.1226, 0.3662], ["Si", "2a", 0, 0.58, 0.9053], ["Si", "2a", 0, 0.5974, 0.4647], ["Si", "2a", 0, 0.944, 0.689], ["Si", "4b", 0.2488, 0.6682, 0.1835], ["N", "2a", 0, 0.413, 0.5932], ["N", "2a", 0, 0.5791, 0.0943], ["N", "2a", 0, 0.8086, 0.8438], ["N", "2a", 0, 0.824, 0.5291], ["N", "4b", 0.2454, 0.0865, 0.6945], ["N", "4b", 0.2496, 0.5569, 0.3555]], "relaxed_in": "BLYP", "starting_structure": "a calculated one from the Materials Project", "before_relaxation": {"space_group": "Pmn2_1", "cell": {"a": 5.708, "b": 6.839, "c": 9.331}, "sites": [["Sr", "2a", 0, 0.1175, 0], ["Sr", "2a", 0, 0.1288, 0.3683], ["Si", "2a", 0, 0.5801, 0.907], ["Si", "2a", 0, 0.5981, 0.4662], ["Si", "2a", 0, 0.9453, 0.6907], ["Si", "4b", 0.2483, 0.6672, 0.1852], ["N", "2a", 0, 0.4141, 0.5949], ["N", "2a", 0, 0.5747, 0.0964], ["N", "2a", 0, 0.8091, 0.8459], ["N", "2a", 0, 0.8251, 0.5301], ["N", "4b", 0.247, 0.0873, 0.6963], ["N", "4b", 0.2494, 0.5559, 0.3571]]}}, "notes_on_the_results": {"notes": ["Relaxed Sr₂Si₅N₈: space group Pmn2_1, 30 atoms in the primitive cell, 12.66 Å³ per atom, 3.74 g/cm³", "Neighbours: Sr1 has 10 N at 2.57 to 3.35 Å and 4 Si (1 at 3.17, 1 at 3.36 and 2 at 3.43 Å) [1 more N at 3.79 Å]. Sr2 has 10 N (6 at 2.58 to 2.94 and 4 at 3.34 to 3.43 Å) and 4 Si (1 at 3.30, 2 at 3.38 and 1 at 3.41 Å) [5 more N at 4.08 to 4.17 Å]. Si1, Si2 and Si4 have 4 N at 1.68 to 1.80 Å [SiN₄ tetrahedron, angles 105 to 115°]. Si3 has 4 N (3 at 1.73 and 1 at 1.74 Å) [SiN₄ tetrahedron, angles 106 to 119°]. N1 has 3 Si (1 at 1.76 and 2 at 1.78 Å) and 1 Sr at 2.94 Å. N2 has 3 Si (2 at 1.78 and 1 at 1.79 Å) and 1 Sr at 3.35 Å. N3 and N4 have 2 Si at 1.68 to 1.74 Å (140 to 143° apart) and 3 Sr (1 at 2.57 to 2.58 and 2 at 2.94 Å). N5 has 2 Si at 1.70 and 1.73 Å (126° apart) and 3 Sr (1 at 2.63, 1 at 2.73 and 1 at 3.23 Å). N6 has 3 Si at 1.80 Å and 2 Sr at 3.04 and 3.34 Å. The shortest Si–Si distance is 2.88 Å and Sr–Sr 3.47 Å.", "Formation energy: −1.105 eV per atom, from fcc Sr (space group Fm-3m), Si (space group Fd-3m) and N₂ molecules.", "Magnetism: no moments survive from a start with parallel spins.", "Band gap (BLYP): 3.22 eV, indirect, from a point near k = (0.01, 0.21, 0.03) to Γ. At their nearest, the two edges' k-points lie 0.19 Å⁻¹ apart. The least direct gap is 3.26 eV, at Γ. Here k is in the reciprocal axes of the conventional cell."]}, "run_times": {"this_calculation": ["BLYP single point, 2 runs (30 atoms): 35 s (96 k-points) and 48 s (36 k-points, spin-polarised) on 4 vCPUs (AMD EPYC).", "BLYP relaxation (30 atoms, 36 k-points, 7 steps): 24 s on 16 vCPUs (Intel Xeon).", "BLYP single point with band energies, 2 runs (30 atoms, 24 k-points): 8 s (bands at 32 k-points) and 24 s (bands at 53 k-points) on 16 vCPUs (AMD EPYC).", "BLYP single point with band energies (30 atoms, 24 k-points, bands at 17 k-points): 26 s on 4 vCPUs (AMD EPYC).", "Together these used 22 vCPU-minutes."]}}